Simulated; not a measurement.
{"fragment": "Ru(cyclo[CCHCHCHCH])(C2H5)(CO)2", "formula": "RuC9H9O2", "face": "Ru(10-15)", "about": "Part of a network of reactions for the thermal atomic layer deposition of Ru on itself. The slab was cut from the crystal at rev-vdW-DF2's lattice (a = 2.711, c = 4.276 Å), and is 7.2 Å thick, with its lowest 50% of atoms held. It has narrow (0001) terraces, between steps of both close-packed sorts. In rev-vdW-DF2's tests of this slab with Cl, CO and an adatom, a finer k-mesh than the energies' moved an energy of adsorption by up to 0.01 eV (0.6%), a wider cell (where the site was the same) by 0.01 eV (0.6%), and more held layers by 0.13 eV (7.0%), where the percentages are of those energies' mean size.", "method": "Plane-wave PAW DFT. rev-vdW-DF2 made the structures and vibrations, from starts that learned potentials proposed, and r²SCAN+rVV10, optB88-vdW and RPBE are single points on those structures. optB88-vdW is close kin to rev-vdW-DF2, so their agreement shows little, and RPBE has no dispersion, so it binds large fragments too weakly. A star marks what is adsorbed. Each fragment is alone in its cell on a clean face, where a film that grows is crowded and rough. Energies are electronic, with no zero-point energy unless they say so. The slab is Ru100, with its lowest 50 atoms held, in a cell of 1.69 nm² by 25 Å, with a dipole correction. Its k-mesh is 2×2 shifted for structures and 2×2 shifted for energies, which are extrapolated from a Gaussian smearing of 0.2 eV. Each energy had a search for lower electronic states. rev-vdW-DF2's also tested for a magnet, and the other methods have spin only where it found one. Free molecules and solids were relaxed in rev-vdW-DF2 too, in cells and meshes of their own, and each method has one cutoff for them and the slab. Atoms count as bonded within 1.22 times the sum of their covalent radii plus 0.1 Å, and hollows of different stacking aren't told apart. Wavenumbers are with the slab held still, so by the reduced mass the stretch of a bond to one of its atoms is too low, by up to about half where that atom is much the lighter.", "search": "The learned potential PET-MAD relaxed 112 starts, which were made by docking it at random sites. It then tried 96 changes to the lowest. Another learned potential relaxed 144 more starts. DFT relaxed 4 of the proposed structures.", "known_errors": ["Against 9 binding energies of H, O and small molecules on Ru, Rh and Ir, derived from measurements, the mean absolute error was 0.33 eV (29% of the mean size) in rev-vdW-DF2, 0.49 (43%) in r²SCAN+rVV10, 0.33 (29%) in optB88-vdW and 0.29 (25%) in RPBE. In rev-vdW-DF2, all of them were too strong. RPBE's error is mostly that of NH₃ and two alkanes, which it binds too weakly or not at all. In rev-vdW-DF2, 7 differences between them of over 0.2 eV (0.61 on average) were 25% off, and 100% had the right sign. So rev-vdW-DF2 missed our pass mark (0.2 eV and 25%, with differences under 50% off and 85% right in sign). Trends between faces are barely tested. No measured case had a halogen, a precursor or a large ligand, or was on Mo or a compound.", "In all 26 whole reactions that were checked against tabulated enthalpies (of metal halides, carbonyls and RuO₄), all four methods put the way from the gaseous precursor to the film too far uphill, by a mean 1.6 to 1.9 eV a molecule (47% to 57% of the mean size). Their spread doesn't show this error, and how it's shared among the steps is unknown.", "A random 75 early fragments were searched again, about three times as hard and from another seed. In rev-vdW-DF2 that found a state over 0.1 eV lower (3% of a mean formation energy) in 6 of them, by at most 0.8 eV. The larger ones among them had had about 50 to 65 starts on PET-MAD, where later ones have 112."], "first_starts_that_became_something_else_on_PET-MAD": {"Ru(cyclo[CCHCHCHCH])(C2H5)(CO)* + CO*": 17, "Ru(EtCp)(CO)* + CO*": 2, "Ru(cyclo[CCHCHCHCH])(CO)* + C2H5* + CO*": 2, "Ru(cyclo[CCCHCHCH])(C2H5)(CO)2* + H*": 1, "others": 2}, "formation_energy_eV": {"reaction": "Ru(solid) + 9 CH4(g) + 2 H2O(g) → Ru(cyclo[CCHCHCHCH])(C2H5)(CO)2* + 15.5 H2(g)", "rev-vdW-DF2": 6.79, "r²SCAN+rVV10": 7.49, "optB88-vdW": 6.9, "RPBE": 10.91, "range": "4.12 eV, 51% of their mean size (0.70 eV without RPBE)", "signs": "agree"}, "in_rev-vdW-DF2": {"bonded": "Ru to 5 Ru; C to 1 Ru (×6); C to 2 Ru; C to 3 Ru; O to 1 Ru", "bonds_to_the_slab_Å": {"Ru1–Ru(s)": [2.62, 2.69, 2.72, 2.73, 2.84], "C2–Ru(s)": [2.13], "C9–Ru(s)": [2.26], "C10–Ru(s)": [2.17], "C12–Ru(s)": [2.47, 2.51], "C14–Ru(s)": [2.16], "C16–Ru(s)": [2.49], "C18–Ru(s)": [2.02], "C20–Ru(s)": [2.19, 2.22, 2.23], "O21–Ru(s)": [2.21]}, "own_bonds_Å": {"Ru1–C2": 2.52, "C2–H4": 1.15, "C2–C5": 1.53, "Ru1–C9": 2.08, "C9–C10": 1.48, "C10–C12": 1.47, "C12–C14": 1.44, "C9–C16": 1.46, "C14–C16": 1.45, "Ru1–C18": 2.01, "C18–O19": 1.22, "Ru1–C20": 2.02, "C20–O21": 1.25}, "bader_charge_e": -1.46, "bader_charges_e": {"Ru1": 0.53, "C2": -0.24, "C5": -0.03, "C9": -0.24, "C10": -0.13, "C12": -0.16, "C14": -0.14, "C16": -0.14, "C18": 0.58, "O19": -1.11, "C20": 0.37, "O21": -1.08}, "work_function_eV": {"clean": 4.87, "with_it": 4.44}, "d_band_centre_of_the_bonded_atoms_when_clean_eV": -1.45, "largest_move_of_a_slab_atom_Å": 0.21, "wavenumbers_cm-1": "76 82 88 104 130 145 163 166 190 200 230 242 259 269 276 279 290 342 362 375 382 408 418 471 514 551 571 591 696 733 753 776 822 840 862 909 949 956 958 1006 1018 1107 1141 1171 1222 1255 1296 1298 1328 1337 1386 1412 1448 1569 2466 2638 2900 2930 2938 2955 3044 3083 3084", "poses_and_their_eV_above_it_on_the_structures_mesh": [["Ru to 5 Ru; C to 1 Ru (×6); C to 2 Ru; C to 3 Ru; O to 1 Ru", 0.0], ["Ru to 5 Ru; C to 1 Ru (×5); C to 2 Ru; O to 1 Ru; C to 4 Ru", 0.14], ["Ru to 5 Ru; C to 1 Ru (×6); O to 1 Ru (×2); C to 2 Ru", 0.16], ["Ru to 5 Ru; C to 1 Ru (×7)", 0.3]], "structure_Å": "Ru1 0.00 0.00 0.80; C2 2.15 -0.64 1.94; H3 2.73 0.14 2.45; H4 1.11 -0.56 2.42; C5 2.69 -2.04 2.22; H6 2.69 -2.30 3.30; H7 3.79 -2.10 1.96; H8 2.12 -2.84 1.71; C9 -2.00 -0.06 1.36; C10 -2.96 1.07 1.39; H11 -2.66 2.09 1.65; C12 -4.27 0.55 1.80; H13 -5.04 1.17 2.28; C14 -4.13 -0.86 2.08; H15 -4.81 -1.44 2.70; C16 -2.76 -1.23 1.78; H17 -2.30 -2.15 2.15; C18 -0.04 1.96 1.26; O19 -0.49 2.96 1.79; C20 -0.18 -1.99 0.52; O21 -0.12 -3.00 1.26; Ru(s) -0.70 1.03 -1.50; Ru(s) 0.62 -1.42 -1.43; Ru(s) -1.96 -1.22 -0.58; Ru(s) 1.39 2.13 -0.16; Ru(s) 2.68 -0.27 -0.08; Ru(s) -3.31 1.10 -0.76; Ru(s) -5.82 1.31 0.04; Ru(s) -4.64 -1.16 0.00; Ru(s) -0.72 -3.74 -0.73"}, "notes_on_the_results": {"doubts": ["It has a ring that lies on the slab, and holds its Ru by only one carbon, so it's well on the way to splitting."]}, "run_times": ["a search for a fragment's poses with the learned potential PET-MAD (121 atoms): 1,583 s on 16 vCPUs (AMD EPYC).", "relaxations with a learned potential, and not DFT (121 atoms): 54 s on one shared H100.", "rev-vdW-DF2 relaxation of a slab, 5 runs (100 to 121 atoms): 60 to 2,232 s each on 16 vCPUs (AMD EPYC, Intel Xeon).", "rev-vdW-DF2 single point on a slab, with a search for lower electronic states, 3 runs (100 to 121 atoms): 44 to 722 s each on 16 vCPUs (AMD EPYC).", "r²SCAN+rVV10 single point on a slab, with a search for lower electronic states, 2 runs (100 to 121 atoms): 226 to 342 s each on 16 vCPUs (AMD EPYC).", "optB88-vdW single point on a slab, with a search for lower electronic states, 2 runs (100 to 121 atoms): 54 to 87 s each on 16 vCPUs (AMD EPYC).", "RPBE single point on a slab, with a search for lower electronic states, 2 runs (100 to 121 atoms): 59 s each on 16 vCPUs (AMD EPYC, Intel Xeon).", "rev-vdW-DF2 force constants of an adsorbate by finite differences in the DFT code, 4 runs (121 atoms): 1,051 to 2,456 s each on 16 vCPUs (AMD EPYC, Intel Xeon)."]}